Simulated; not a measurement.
{"formula": "AgV4Te8", "space_group": "F-43m", "property": "magnetic ground state among collinear orders", "method": {"name": "r²SCAN+rVV10", "program": "dft", "known_error": "On metals of V to Ni other than oxides and halides in our tests, it told rightly whether a magnet has a net moment or is an antiferromagnet in 82 of 96, made strong magnets' net moments 14% too large on average, and gave moments to 13 of 22 that have no magnetic order. Its competing phases and elements may have used any of our builds. Put on one zero, their energies agreed within 0.13 meV per atom in nine of ten, but about one magnetic run in fifty ended in another state."}, "notes": ["The moments are spins alone, and a site's is that within a sphere whose radius is about 0.4 of its atom's shortest bond.", "A label such as Te1 counts that element's sites, in the structure's order.", "The values with spin–orbit coupling rest on a further run, with no atom moved and the spins started along c. All the others leave it out.", "Moments that are too large can reverse the polarisation's sign, as they do in iron.", "In our tests, without rVV10, r²SCAN made most magnetic metals' net moments too large, a few by over half. A weak moment can be several times too large, and even a large one may not be real."], "caution": "Some of these results are doubtful; see the notes after them.", "structure": {"cell": {"a": 11.064}, "sites": [["Ag", "4a", 0, 0, 0], ["V", "16e", 0.3912, 0.3912, 0.3912], ["Te", "16e", 0.1397, 0.1397, 0.1397], ["Te", "16e", 0.6305, 0.6305, 0.6305]], "relaxed_in": "r²SCAN+rVV10", "starting_structure": "a calculated one from the Alexandria database"}, "values": {"magnetic_order": "ferromagnetic", "kind_of_order_is_decided_in_this_method": true, "net_moment_μB_per_formula_unit": 6.98, "magnetisation_T": 0.24, "site_moments_μB": {"V": 1.81, "Te1": -0.08, "Te2": -0.15}, "spin_polarisation_at_fermi_level_percent": -61, "with_spin_orbit": {"sizes_of_spin_moments_μB": {"V": 1.82, "Te": 0.12}, "net_spin_moment_μB_per_formula_unit": 6.97}, "without_it_on_the_same_k_points": {"sizes_of_spin_moments_μB": {"V": 1.81, "Te": 0.12}, "net_spin_moment_μB_per_formula_unit": 6.95}, "list_of_orders": [{"order": "parallel spins", "energy_meV_per_magnetic_atom": 0}, {"order": "spins opposed in none of the V–V pairs at 3.41 Å, half at 4.42 Å and half at 6.79 Å", "energy_meV_per_magnetic_atom": 38}, {"order": "spins opposed in none of the V–V pairs at 3.41 Å, 2/3 at 4.42 Å and 2/3 at 6.79 Å", "energy_meV_per_magnetic_atom": 48}, {"order": "spins opposed in 2/3 of the V–V pairs at 3.41 Å, none at 4.42 Å and 2/3 at 6.79 Å", "energy_meV_per_magnetic_atom": 171}]}, "ground_state": {"method": "r²SCAN+rVV10", "program": "dft", "energy_above_hull_meV_per_atom": 71}, "notes_on_the_results": {"notes": ["By their coarse meshes of k-points, the list's energies can be several meV off.", "The polarisation is averaged over about 0.1 eV, and is negative since it favours the minority spin.", "This is the lowest state found from seven collinear starts. The list's distances and energies, per V, are from rougher runs with fewer k-points, on the structure relaxed from parallel spins. With the two compared states relaxed and with the full k-points, the best other state lies 33 meV per V higher. The list leaves out further states, from +194 up.", "The V ions lie on a symmetry axis and, by a rough count from the net moment, may have their d level partly filled, and no run started from a Jahn–Teller distortion that alternates from ion to ion. So r²SCAN+rVV10 could have missed a gap that needs such a distortion, or an order of the orbitals or charges.", "The majority spin has a gap of 0.33 eV, with the Fermi level within 0.05 eV of its lower edge."]}}